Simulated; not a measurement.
{"formula": "NiPt3Al4", "space_group": "R3", "property": "electric field gradients and quadrupole couplings", "method": {"name": "r²SCAN", "program": "our DFT code", "known_error": "These runs use's own PAW data, which differ from the ground state's."}, "notes": ["The gradients are for atoms at rest. Vzz is the tensor's principal value of largest size. A coupling is the size of eQVzz/h, for the isotope's tabulated quadrupole moment Q (Stone, IAEA, INDC(NDS)-0833, 2021). A site's number counts its element's sites in the structure's order.", "Spin–orbit coupling is left out, which can move the gradients at and beside Pt. In our tests it moved some heavy elements' by next to nothing, and Bi's in Bi₂Se₃ by over half.", "We haven't compared a gradient at Pt with measurement, so the known error doesn't cover it."], "caution": "Some of these results are doubtful; see the notes after them.", "values": {"sites": {"Ni": {"Vzz_1e21_V_per_m2": 0.21, "asymmetry": 0.0, "isotope": "61Ni", "quadrupole_coupling_size_MHz": 0.814, "highest_NQR_line_MHz": 0.407}, "Pt": {"Vzz_1e21_V_per_m2": -1.48, "asymmetry": 0.35, "Vzz_axis": "at 85° to its shortest bond (to Al)"}, "Al1": {"Vzz_1e21_V_per_m2": -1.15, "asymmetry": 0.0, "isotope": "27Al", "quadrupole_coupling_size_MHz": 4.09, "highest_NQR_line_MHz": 1.23}, "Al2": {"Vzz_1e21_V_per_m2": -1.85, "asymmetry": 0.23, "isotope": "27Al", "quadrupole_coupling_size_MHz": 6.57, "highest_NQR_line_MHz": 1.95}}}, "structure": {"cell": {"a": 6.816, "c": 8.335}, "sites": [["Ni", "3a", 0, 0, 0], ["Pt", "9b", 0.0337, 0.7625, 0.4667], ["Al", "3a", 0, 0, 0.6992], ["Al", "9b", 0.1039, 0.3938, 0.8993]], "relaxed_in": "r²SCAN", "starting_structure": "a calculated one from the Open Quantum Materials Database"}, "ground_state": {"method": "r²SCAN", "program": "our DFT code", "energy_above_hull_meV_per_atom": 12, "magnetic_order": "none"}, "notes_on_the_results": {"notes": ["By Löwdin's projections in our DFT code, Pt's d orbitals hold 9.05 electrons, and dxy + dx²−y² − (dxz + dyz)/2 − dz² is +0.01, with z along the axis of Vzz. These counts move charge from anions to cations, so they compare only between sites with like neighbours, and to about 0.03 electron. A positive imbalance makes Vzz more positive, but uneven p orbitals, which aren't counted, often outweigh it.", "The gradient at Pt is what is left of large parts that cancel.", "The gradient at Ni is less sure than the known error says. In our repeats of gradients over 0.3 × 10²¹ V/m² that passed our other checks, our DFT code's and VASP's sizes differed by over a quarter at 17 of 48 sites of Ni, against 4% of the sites of most other elements.", "At Ni, Al1 and Al2, a coarser mesh of k-points may change the gradient by up to a quarter, or by 0.04 × 10²¹ V/m² where it is small."]}, "run_times": {"this_property": ["Our DFT code, r²SCAN single point with electric field gradients (8 atoms, 3,456 k-points): 92 s on 4 vCPUs (Intel Xeon).", "Our DFT code, r²SCAN single point with electric field gradients on a coarser k-mesh as a check (8 atoms, 2,000 k-points): 1.8 min on 4 vCPUs (Intel Xeon).", "Our DFT code, r²SCAN single point (8 atoms, 864 k-points): 45 s on 4 vCPUs (AMD EPYC).", "Together these used 16 vCPU-minutes."]}}